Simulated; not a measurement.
{"formula": "Ti6Ni2N", "space_group": "C2/m", "property": "electric field gradients and quadrupole couplings", "method": {"name": "r²SCAN", "program": "our DFT code", "known_error": "In our tests on 74 crystals, 83 quadrupole couplings of various elements lay typically 10% from the measured ones, and within 25% four times in five, though small ones can be far off."}, "notes": ["The gradients are for atoms at rest. Vzz is the tensor's principal value of largest size. A coupling is the size of eQVzz/h, for the isotope's tabulated quadrupole moment Q (Stone, IAEA, INDC(NDS)-0833, 2021). A site's number counts its element's sites in the structure's order.", "The gradient at Ni is less sure than the known error says. In our repeats of gradients over 0.3 × 10²¹ V/m² that passed our other checks, our DFT code's and VASP's sizes differed by over a quarter at 17 of 48 sites of Ni and 12 of 44 of Ir, against 4% of all others."], "caution": "Some of these results are doubtful; see the notes after them.", "structure": {"cell": {"a": 10.168, "b": 3.006, "c": 8.252, "beta": 90.92}, "sites": [["Ti", "4i", 0.0634, 0, 0.2425], ["Ti", "4i", 0.3691, 0, 0.0564], ["Ti", "4i", 0.37, 0, 0.446], ["Ni", "4i", 0.2403, 0, 0.7437], ["N", "2a", 0, 0, 0]], "relaxed_in": "r²SCAN", "starting_structure": "a calculated one from the Alexandria database"}, "values": {"sites": {"Ti1": {"Vzz_1e21_V_per_m2": 2.24, "asymmetry": 0.57, "isotope": "49Ti", "quadrupole_coupling_size_MHz": 13.4, "highest_NQR_line_MHz": 2.77}, "Ti2": {"Vzz_1e21_V_per_m2": 3.03, "asymmetry": 0.09, "isotope": "49Ti", "quadrupole_coupling_size_MHz": 18.1, "highest_NQR_line_MHz": 3.88}, "Ti3": {"Vzz_1e21_V_per_m2": -2.03, "asymmetry": 0.34, "isotope": "49Ti", "quadrupole_coupling_size_MHz": 12.1, "highest_NQR_line_MHz": 2.56}, "Ni": {"Vzz_1e21_V_per_m2": 5.11, "asymmetry": 0.6, "isotope": "61Ni", "quadrupole_coupling_size_MHz": 20.0, "highest_NQR_line_MHz": 10.6}, "N": {"Vzz_1e21_V_per_m2": 0.24, "asymmetry": 0.95, "Vzz_axis": "at 83° to its shortest bond (to Ti)", "isotope": "14N", "quadrupole_coupling_size_MHz": 0.117, "highest_NQR_line_MHz": 0.115}}}, "ground_state": {"method": "r²SCAN", "program": "our DFT code", "energy_above_hull_meV_per_atom": 33, "magnetic_order": "none"}, "notes_on_the_results": {"notes": ["By Löwdin's projections, N's p orbital along the axis of Vzz holds 1.42 electrons, and the two across it 1.42 each on average. These counts move charge from anions to cations, so they compare only between sites with like neighbours, and to about 0.03 electron. In our tests an imbalance of under 0.2 electron followed the gradient poorly.", "At Ti1, Ti2, Ti3 and Ni, a coarser mesh of k-points may change the gradient by up to a quarter, or by 0.04 × 10²¹ V/m² where it is small.", "Where the asymmetry is near 1, Vzz's sign and axis say little."]}, "run_times": {"this_property": ["Our DFT code, r²SCAN single point with electric field gradients, 2 runs (9 atoms): 25 s (1,470 k-points) and 45 s (3,200 k-points) on 16 vCPUs (AMD EPYC).", "Our DFT code, r²SCAN single point (9 atoms, 750 k-points): 20 s on 16 vCPUs (AMD EPYC).", "Together these used 24 vCPU-minutes."]}}